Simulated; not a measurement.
{"formula": "RhPSe", "space_group": "P2_13", "property": "vacancy", "of": {"defect": "Se vacancy", "charge": 0}, "method": {"name": "r²SCAN supercell, relaxed in a fixed cell", "program": "dft", "known_error": "In 25 pure metals the vacancy's energy was 0.3 eV from the measured one on average and up to 1.1 eV off, and five vacancies other than O's in compounds with a gap were 0.2 to 1.1 eV too low; no alloy or metallic compound was checked, and of magnetic compounds only two oxides, whose O vacancies were 0.3 and 0.9 eV too high."}, "notes": ["It is in a supercell of 72 atoms that repeats every 10.1 Å.", "In the compound the chemical potential of Se is at most its element's, and wherever it is lower, the vacancy costs less by as much.", "Only the neutral defect was calculated, though in a crystal with a gap a charged one may cost less.", "The remaining notes are on the crystal's structure and ground state.", "A real form can lie above another if it is made at high pressure or temperature. DFT can also misrank two forms, as r²SCAN puts rutile above anatase, and hcp Co above bcc.", "The gap in r²SCAN is typically 20 to 30% too narrow, by our tests."], "values": {"formation_energy_with_its_atom_put_in_its_element_eV": 3.72, "the_same_with_no_atom_moved_eV": 3.94, "element_as": "trigonal Se (space group P3_121)", "change_of_net_moment_muB": 0.0}, "structure": {"cell": {"a": 5.826}, "sites": [["Rh", "4a", 0.0138, 0.0138, 0.0138], ["P", "4a", 0.6135, 0.6135, 0.6135], ["Se", "4a", 0.3847, 0.3847, 0.3847]], "relaxed_in": "r²SCAN", "starting_structure": "a calculated one from the Materials Project"}, "ground_state": {"method": "r²SCAN", "program": "dft", "energy_above_hull_meV_per_atom": 20, "magnetic_order": "none"}, "notes_on_the_results": {"notes": ["Relaxing moves the nearest atoms: 1 P by 0.32 Å inwards; 3 Rh by 0.03 Å outwards.", "The crystal's gap in r²SCAN is 1.37 eV, and the vacancy leaves 2.0 empty states in it, about 1.0 eV above the valence band. Further empty levels lie down to about 0.2 eV under the conduction band, and its filled levels lie up to about 0.2 eV above the valence band, so any electrons that it frees lie there or lower.", "A learned potential (PET-OMat) gave DFT its first guess, and found no other low minimum by pushing the atoms around this vacancy. From the undistorted crystal, DFT reached the same energy.", "The remaining notes are on the crystal's structure and ground state.", "The crystal lies 20 meV per atom above another structure of this formula, one from Alexandria in space group Pca2_1."]}, "run_times": {"this_property": ["The learned potential PET-OMat, relaxations of a supercell with a vacancy (71 atoms, 1 defect position): 37 s on 16 vCPUs (AMD EPYC).", "r²SCAN relaxation in a fixed cell, 3 runs (9 k-points): from 37 s (72 atoms, 4 steps) to 73 s (71 atoms, 6 steps) on 16 vCPUs, summing to 2.8 min.", "r²SCAN single point, 6 runs (71 atoms): from 38 s (9 k-points) to 2.4 min (9 k-points, spin-polarised) on 16 vCPUs (Intel Xeon), summing to 8.8 min.", "r²SCAN single point, 2 runs (12 atoms): 13 s (54 k-points) and 25 s (96 k-points) on 4 vCPUs (Intel Xeon).", "Together these used 3.3 vCPU-hours.", "Its runs, timed or not, include those on the perfect crystal, but not any shared ones behind its element's energy."]}}